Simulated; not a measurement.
{"formula": "Sb2OF8", "space_group": "P2/c", "property": "Bader charges", "method": {"name": "r²SCAN+rVV10, with Bader's analysis of the density", "program": "our DFT code", "known_error": "In our tests on over 100 crystals, our DFT code's and VASP's mean charges of an element differed by 0.01 e in the median, and by about 0.3 e at most, in perchlorates, where our DFT code's match a calculation with all the electrons."}, "notes": ["Sites are numbered by element in the order of the structure's list, and are given only where an element's atoms differ by 0.05 e or more.", "A Bader charge is not an oxidation state: in a salt it's usually smaller, and in an alloy it also counts how the atoms share the space.", "Our own script averages the atoms' charges, and gives any maximum of the density on a bond between two like atoms of a non-metal or metalloid to those atoms.", "The values leave out spin–orbit coupling.", "The remaining notes are on the crystal's structure and ground state.", "The gap of a halide in r²SCAN+rVV10 is typically 25 to 35% too narrow, by our tests."], "caution": "The crystal's structure or ground state is in some doubt; see the notes after the results.", "structure": {"cell": {"a": 8.007, "b": 4.954, "c": 15.787, "beta": 106.1}, "sites": [["Sb", "4g", 0.0156, 0.0565, 0.154], ["Sb", "4g", 0.4174, 0.2582, 0.625], ["O", "4g", 0.1901, 0.0889, 0.6142], ["F", "2e", 0, 0.7731, 0.25], ["F", "2f", 0.5, 0.9056, 0.25], ["F", "4g", -0.0046, 0.4055, 0.1112], ["F", "4g", 0.1726, 0.0879, 0.928], ["F", "4g", 0.156, 0.185, 0.275], ["F", "4g", 0.3335, 0.4057, 0.5131], ["F", "4g", 0.3447, 0.552, 0.6811], ["F", "4g", 0.3567, 0.3942, 0.8488], ["F", "4g", 0.4914, 0.0682, 0.0892]], "relaxed_in": "r²SCAN+rVV10", "starting_structure": "a calculated one from the Materials Project"}, "values": {"mean_charges_e": {"Sb": 3.32, "O": -1.22, "F": -0.68}, "charges_of_unlike_sites_e": {"Sb1": 3.27, "Sb2": 3.37, "F1": -0.69, "F2": -0.74, "F3": -0.66, "F4": -0.64, "F5": -0.68, "F6": -0.68, "F7": -0.7, "F8": -0.69, "F9": -0.67}, "mean_basin_volumes_Å3": {"Sb": 8.8, "O": 15.9, "F": 14.5}}, "ground_state": {"method": "r²SCAN+rVV10", "program": "our DFT code", "energy_above_hull_meV_per_atom": 60, "magnetic_order": "none"}, "notes_on_the_results": {"notes": ["The remaining notes are on the crystal's structure and ground state.", "The crystal's relaxation moved far from the starting structure."]}, "run_times": {"this_property": ["Our DFT code, r²SCAN+rVV10 single point with Bader charges (44 atoms, 64 k-points): 24 s on 16 vCPUs (AMD EPYC)."]}}